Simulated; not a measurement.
{"formula": "Mn2ZnAs2", "space_group": "C2", "property": "a magnetic insulator's quasiparticle gap, and each spin's band edges", "method": {"name": "spin-polarised G₀W₀, starting from the crystal as relaxed in r²SCAN", "program": "VASP 6.6.1; our DFT code", "settings": {"start": "HSE06"}, "as_run": ["G₀W₀ from HSE06, by VASP, on its structure and magnetic order from r²SCAN, with the screening's full dependence on frequency and without spin–orbit coupling or phonons.", "The shifts are those of like states in self-consistent r²SCAN+U, at the edges' k-points and others near them in energy. That run has a U of 4 eV, starts from the collinear filling of the d orbitals, and tries no other."], "by_quantity": ["band gap, least direct gap: G₀W₀ from HSE06", "band gap: G₀W₀ from HSE06 with spin–orbit coupling"], "spin_orbit_shift_from": {"band gap": "r²SCAN+U"}, "in_general": "One step of many-body perturbation theory corrects each spin's band edges, in the ground state's magnetic order. Multiplets and phonons are left out, as is spin–orbit coupling unless named. Against 15 magnets' measured, mostly optical gaps, G₀W₀ from r²SCAN missed by 0.35 eV on average. From HSE06 it was near for Mn²⁺, and otherwise 0.8–1.8 eV too wide. In one more, nearly gapless in r²SCAN, both were far too narrow. VASP calculates every self-energy. Our own scripts extrapolate its results in mesh and basis, carry the basis's effect from state to state by a fit, interpolate between k-points, and add spin–orbit shifts from r²SCAN+U, or else PBEsol+U.", "caveats": ["In tests on several magnets, a second GW code with other pseudopotentials gave gaps up to 0.6 eV wider or narrower, which the stated numerical error doesn't cover.", "This follows a structure of 1991, with all the Zn in octahedra. The real crystal may have Zn and Mn mixed."]}, "caution": "Some of these results are doubtful; see the notes after them.", "structure": {"cell": {"a": 6.626, "b": 4.449, "c": 6.719, "beta": 100.05}, "sites": [["Mn", "4c", 0.1672, 0, 0.3729], ["Zn", "2a", 0, 0.2421, 0], ["As", "4c", 0.2207, 0.013, 0.7603]], "relaxed_in": "r²SCAN", "starting_structure": "a calculated one from the Materials Project"}, "values": {"band_gap_by_G₀W₀_from_HSE06_in_eV": 1.16, "least_direct_gap_within_one_spin_by_G₀W₀_from_HSE06_in_eV": 1.36, "splitting_of_the_conduction_edge_between_the_spins_by_G₀W₀_from_HSE06_in_eV": 0, "splitting_of_the_valence_edge_between_the_spins_by_G₀W₀_from_HSE06_in_eV": 0, "edges_in_opposite_spins_by_G₀W₀_from_HSE06": false, "band_gap_of_the_HSE06_run_from_which_G₀W₀_starts_in_eV": 1.11, "margin_from_the_conduction_edge_up_to_the_lowest_empty_d_level_by_G₀W₀_from_HSE06_in_eV": 0.4, "band_gap_by_G₀W₀_from_HSE06_with_spin–orbit_coupling_in_eV": 1.14, "splitting_of_the_conduction_edge_between_the_spins_by_G₀W₀_from_HSE06_with_spin–orbit_coupling_in_eV": 0, "margin_from_the_conduction_edge_up_to_the_lowest_empty_d_level_by_G₀W₀_from_HSE06_with_spin–orbit_coupling_in_eV": 0.41}, "notes_on_the_results": {"notes": ["G₀W₀ from HSE06, by VASP, on its structure and magnetic order from r²SCAN, with the screening's full dependence on frequency and without spin–orbit coupling or phonons.", "Band gap by G₀W₀: 1.16 eV, indirect. The least direct gap is 1.36 eV. That is in the zone of the magnetic cell, which is twice as large as the crystal's primitive cell and folds its bands.", "By their charge within the atoms' spheres, at the nearest k-points that were calculated, the states at the top are 27% Mn d and 26% As p, and those at the bottom 30% Mn d. At the bottom, most of the charge lies between the spheres. At the k-points that were calculated, the lowest empty level with 35% or more of its charge in d orbitals lies 0.40 eV above the bottom. It has 35% in them, with most on Mn. In HSE06 that margin is 0.39 eV. The bands are mixed, so counting d levels from another share moves G₀W₀'s margin, to 0.00 eV from 30% and 1.04 eV from 50%. In these runs HSE06's own gap is 1.11 eV. The electrons' permittivity ε∞, in the RPA on HSE06's orbitals, is 12.0 on the finest mesh, and 13.2 on the one before. The quasiparticles' weights Z are 0.76 at the top and 0.75 at the bottom.", "Convergence: meshes of 8 and 12 k-points, with the screening and the empty bands cut off at 100 eV, put the two edge states 1.14 eV apart. Extrapolating the mesh changes that by +0.03 eV, and extrapolating the basis by 0.00 eV. These steps are numerical, and only their sum is G₀W₀'s gap. The basis's effect was found by G₀W₀ from r²SCAN+U on a coarse mesh, with cutoffs of up to 400 eV, and carried to these states by a fit on their orbitals. The gap's numerical error is about ±0.15 eV, mostly from the basis.", "With spin–orbit coupling and the spins along c, the gap is 1.14 eV and the lowest empty d level lies 0.41 eV above the bottom. The shifts are those of like states in self-consistent r²SCAN+U, at the edges' k-points and others near them in energy. That run has a U of 4 eV, starts from the collinear filling of the d orbitals, and tries no other."], "on_the_method": {"caveats": ["Its least direct gap is in the zone of its magnetic cell, which is larger than the crystal's primitive cell and folds its bands, so an indirect gap can appear direct.", "The gap's numerical error is about ±0.15 eV, mostly from the basis."], "uncertainty_of_the_calculation": {"band gap": "0.15 eV"}}}, "run_times": {"this_calculation": ["Our DFT code, r²SCAN single point with band energies (10 atoms, 225 k-points, bands at 4 k-points, spin-polarised): 10 s on 16 vCPUs (AMD EPYC)."]}}